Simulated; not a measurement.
{"formula": "Mg3ZnO4", "space_group": "P4/mmm", "property": "point defect", "of": {"defect": "interstitial H"}, "method": {"name": "r²SCAN supercell at one k-point, searched from several starting structures in PBEsol, corrected for its size, and set against HSE06's band edges", "program": "VASP 6.6.1, with our DFT code for the band edges and the permittivity, and pydefect 0.10.1 for the correction", "known_error": "Hydrogen's levels were 0.07 eV from measured ones on average in eight semiconductors, though in wide gaps it came out deep where a shallow state is also seen; formation energies were 0.5 eV off for Schottky and Frenkel pairs, nearly all in halides, and a like calculation of neutral oxygen vacancies was 0.8 eV off."}, "notes": ["Charges from +1 to −1 were calculated, in a supercell of 96 atoms whose images lie 10.3 Å apart. There, at one mean-value k-point, away from Γ, VASP relaxed twelve defect structures with PBEsol, and then, with r²SCAN, the best at each charge that the defect held. A relaxation stops, often at its first step in the second functional, once it is predicted to gain under 4 meV more in the first or 8 meV in the second, and that gain is counted. One that runs out of steps may have up to 50 meV left. The size correction (after Kumagai and Oba) uses a static permittivity of 11.9 to 12.4 by axis.", "Only its likeliest places were calculated, so a lower one may have been missed. Only the nearest neighbours are listed, so longer bonds may be left out. HSE06 often makes so wide a gap too narrow, by a few tenths of an eV or, in the widest, by over 2 eV, so levels may lie further from one edge or both than is given, and one just inside the true gap may be missed. The edges' error also passes into the formation energies of charged states, and of those with a shallow or localised carrier.", "The remaining notes are on the crystal's structure and ground state.", "The gap in r²SCAN is typically 20 to 30% too narrow, by our tests."], "caution": "Some of these results are doubtful; see the notes after them.", "values": {"host_band_gap_eV": 4.52, "stable_charges": [1, -1], "further_charges_may_be_stable": true, "transition_levels": [{"charges": "+1/-1", "above_valence_band_eV": 3.77, "below_conduction_band_eV": 0.76}], "formation_energy_with_fermi_level_at_valence_band_top_eV": {"+1": -0.15, "-1": 7.38}, "formation_energy_with_fermi_level_in_mid_gap_eV": 2.11, "growth_for_these_energies": {"favours_the_defect": "most", "chemical_potentials_from_elements_at_0_K_eV": {"H": -0.71}, "in_equilibrium_with": ["H₂ gas at 1000 K and 1 bar"]}}, "structure": {"cell": {"a": 2.987, "c": 8.439}, "sites": [["Mg", "1a", 0, 0, 0], ["Mg", "2h", 0.5, 0.5, 0.2505], ["Zn", "1b", 0, 0, 0.5], ["O", "1c", 0.5, 0.5, 0], ["O", "1d", 0.5, 0.5, 0.5], ["O", "2g", 0, 0, 0.2476]], "relaxed_in": "r²SCAN", "starting_structure": "a calculated one from the Alexandria database"}, "ground_state": {"method": "r²SCAN", "program": "our DFT code", "energy_above_hull_meV_per_atom": 24, "magnetic_order": "none"}, "notes_on_the_results": {"notes": ["Aligned by the mean electrostatic potential, HSE06's valence-band top lies 1.00 eV below r²SCAN's, and its conduction-band bottom 0.18 eV above r²SCAN's, whose gap is 3.35 eV with the supercell's settings. Unless it is said below, a deep level stays put while those edges move, so its depth changes by that edge's shift.", "The level (+1/−1) is where those two charges cross, but the charge 0 may be stable between them, since the search for a trapped electron found only one that has at most a quarter of its orbital on any one atom, and whose depth this method can't give. Such a carrier can still be a small polaron that one atom shares with its neighbours. By r²SCAN or r²SCAN+rVV10, with the self-interaction taken out, most that we examined had over two thirds of their orbital on seven atoms. The charge of −1 may not be stable at all, since the state at a charge of 0 may lie lower.", "At a charge of +1, it has 1 O at 0.97 Å. At a charge of −1, it has 2 Zn at 1.61 Å and 2 Mg at 2.06 Å.", "In r²SCAN the lowest state at a charge of −1 came from the proton's own structure, and lies 0.09 eV below the best from the other starting structures.", "These further numbers aren't settled. A state at a charge of 0 isn't counted, since a carrier might trap itself more deeply. If it is counted, then by r²SCAN's own states, at +1, 0 and −1, the metastable (+1/0) lies 0.07 eV below the conduction-band bottom. At a charge of 0 the search for a trapped electron found one that is bound by 0.71 eV, but only 25% of it lies on its leading atom. The distortion that traps the electron costs 2.01 eV, so that its light would peak at 1.81 eV.", "H₂ is taken as no richer than at 1000 K and 1 bar, and all else is at 0 K. Steam and hydrogen's other gaseous compounds are counted only as solids at 0 K, so in a crystal that hydrogen reduces easily the true formation energy is higher. With the Fermi level less than 0.15 eV above the valence-band top its energy is below zero, so it would form until it had pushed the Fermi level back.", "Another form of this crystal is 2 meV per atom lower, so this one may be unstable to a distortion that this supercell can't hold."]}, "run_times": {"this_property": ["Our DFT code, r²SCAN single point (8 atoms, 128 k-points): 5 s on 4 vCPUs (AMD EPYC).", "Our DFT code, HSE06 single point with band energies (8 atoms, 147 k-points, bands at 3 k-points): 23 s on 16 vCPUs (AMD EPYC).", "Our DFT code, r²SCAN single point with band energies (8 atoms, 288 k-points, bands at 4 k-points): 7 s on 4 vCPUs (AMD EPYC).", "Our DFT code, r²SCAN DFPT Γ-point phonons, permittivity and Born charges with their ground state (8 atoms, 128 k-points, further k-points of its own for the field's response): 21 s on 4 vCPUs (AMD EPYC).", "pydefect, finite-size charge corrections, 19 runs: 2 to 3 s each on 4 vCPUs, summing to 44 s.", "Its runs, timed or not, include those on the perfect crystal, and any on an element, but not those behind its hull of competing phases."]}}